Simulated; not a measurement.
{"film": "amorphous In–Ga–Zn oxide (In:Ga:Zn = 1:2:1)", "defect": "an oxygen vacancy", "method": "Plane-wave PAW DFT in VASP 6.6.1, with the potentials In_d, Ga_d_GW, Zn, O and H, at 450 eV, in a periodic amorphous cell of about 72 metal atoms, made self-consistent at the one k-point (¼, ¼, ¼). Each run begins with a rough one in PBEsol, which in a charged cell gives a BRMIX warning, as it starts from neutral atoms. Every run is a single point at a structure that r²SCAN relaxed in our DFT code, in a cell that a learned potential had quenched. A defect's structure is a minimum from a search about one site. It needn't be the lowest there, nor its charge the stable one. The cell has one defect for about 100 O, and a uniform background cancels any charge. Its O are matched to the perfect film's by the least movement, which also names any vacant site, and a distance from the defect is from the nearest of that site and its H. r²SCAN and LAK are meta-GGAs, and HSE06 is a screened hybrid. A quadrupole coupling, as NMR sees it, is C_Q = eQV_zz/h, where V_zz is the largest principal value in size of the electric field gradient at the nucleus, with the atoms at rest and no spin. η is that tensor's asymmetry, from 0 to 1, and near 1 the sign of C_Q means little. Q is 2.85783 for ²H, −25.58 for ¹⁷O, 772 for ¹¹⁵In, 107 for ⁷¹Ga and 122 for ⁶⁷Zn, in mb (Pyykkö, Mol. Phys. 116, 1328, 2018), the last good to 8%. The cores are frozen, so their polarisation is left out. The atoms described are any H, any hydroxyl's O, the nearest metal to any H on metal and, where electrons are trapped, the nearby metal or pair of metals whose spheres gain most s electrons in r²SCAN. Beside an H, those must also match the metals that hold the electrons in our DFT code. If that leaves no O or no metal, the most changed one is added, which is that within 4 Å whose 1s level the defect moves most, up or down. In, Ga and Zn count as bonded to O within 2.65, 2.35 and 2.5 Å, and to H within 2.45, 2.2 and 2.25, and H to O within 1.3.", "film's_making": "The film is modelled by 8 cubic, periodic and stoichiometric cells of 171 atoms, with no surface and no hydrogen of their own. A learned potential cooled each from a melt, at 10 K/ps from 1,900 to 700 K, at no pressure. r²SCAN relaxed the cells to zero pressure, though a cube keeps a shear stress of about 1 GPa, and aged them: it put a vacancy (neutral, and +2) or a proton at each O, or a hydride beside each metal atom, relaxed, undid that and relaxed again, and kept any form that was over 0.04 eV lower with no O–O or metal–metal bond. A wider search can still find lower ones. A sputtered or ALD film isn't made so, and its structure may differ.", "known_errors": "Against PySCF's r²SCAN with all electrons in 11 small molecules, the gradients at In, Ga and Zn were on average 10 to 12% too small with the usual potentials, and 2 to 4% with semicore ones, which free the next s and p shells. With either they were about 4% too small at O, and 3% too large at H. In four cells of amorphous InGaZnO₄, semicore potentials raised In's by 10%, Ga's by 9% and Zn's by 4%. No value here is corrected for that. In five defects' cells with the usual potentials, a cutoff of 600 eV or four k-points moved an element's in r²SCAN by under 1% on average. No larger cell was tried, and no second code has repeated a film.", "lab_check": "Against seven measured couplings of Zn, Ga and O in crystalline oxides and hydroxides, r²SCAN's median miss was 20%, which misses our bar of 15%, LAK's 20% and HSE06's 18%. r²SCAN's were 20 to 26% too small at three Ga, 43% at the one Zn, and up to 17% too large at three O. With semicore potentials, which we tried afterwards, its median miss was 18%. We found none at In or H, or in a film.", "series": "Quadrupole couplings: oxygen vacancies in amorphous In–Ga–Zn oxide (In:Ga:Zn = 1:2:1)", "cell": {"name": "cell 6, site 161", "atoms_with_no_defect": "In18 Ga36 Zn18 O99", "side_Å": 13.02, "film's_density_g/cm³": 5.66}, "charge": "+2", "metals_about_the_vacant_site_in_the_perfect_film": "InGaZn", "atoms_within_4_Å_of_the_defect_or_described_below,_by_their_numbers_in_this_cell,_xyz_in_Å": "the vacant site: 0.00 0.00 0.00; Zn 59: -0.30 -0.84 2.22; Ga 32: -2.32 1.29 -0.89; O 79: -0.04 0.90 2.72; In 15: 2.83 -0.26 -0.44; O 80: 2.11 1.33 -1.59; O 96: -0.80 2.10 -1.94; O 72: 1.97 -1.93 -1.29; Ga 18: -0.51 2.40 1.82; O 78: -1.85 2.46 0.50; O 92: 2.65 -0.17 1.66; Ga 37: 0.69 1.36 -2.84; O 142: 0.89 -2.26 2.23; O 102: -2.52 0.05 -2.33; O 85: -2.08 -1.45 2.38; O 143: 0.62 3.43 0.77; O 94: 0.53 -0.34 -3.54; O 74: -3.58 0.36 0.22; Ga 20: 0.96 -2.01 -2.84; O 161: -0.80 -2.43 -2.56", "nuclei": [{"nucleus": "¹⁷O of atom 79", "is": "the most changed O within 4 Å", "neighbours_(and_how_many_O_each_metal_has)": "Ga at 1.81 Å (4 O), Zn at 1.83 Å (3 O), Zn at 1.96 Å (4 O)", "from_the_defect_Å": 2.87, "in_the_perfect_film": "Ga at 1.80 Å (4 O), Zn at 1.90 Å (4 O), Zn at 1.93 Å (4 O)", "moved_from_there_Å": 0.14, "in_the_perfect_film_in_r²SCAN": {"C_Q_MHz": 5.15, "η": 0.61}, "C_Q_MHz": {"r²SCAN": 5.61, "LAK": 5.36, "HSE06": 5.73}, "η": {"r²SCAN": 0.28, "LAK": 0.27, "HSE06": 0.31}}, {"nucleus": "⁶⁷Zn of atom 59", "is": "the most changed metal within 4 Å", "neighbours": "O at 1.83, 1.86 and 1.90 Å; nearest metal Ga at 3.10 Å", "from_the_defect_Å": 2.39, "in_the_perfect_film": "O at 1.93, 1.94, 1.95 and 1.97 Å; nearest metal Ga at 3.10 Å", "moved_from_there_Å": 0.47, "in_the_perfect_film_in_r²SCAN": {"C_Q_MHz": 13.2, "η": 0.56}, "C_Q_MHz": {"r²SCAN": 59.3, "LAK": 60.2, "HSE06": 59.7}, "η": {"r²SCAN": 0.27, "LAK": 0.26, "HSE06": 0.3}}], "other_atoms_within_4_Å": {"columns": "the atom (and its neighbours), its distance from the defect in Å, C_Q in MHz in the perfect film in r²SCAN, the same here in r²SCAN, LAK and HSE06, and η here in r²SCAN", "rows": ["Ga 32 (5 O) 2.79 17.0 27.4 27.6 28.4 0.53", "In 15 (4 O, was 5 O) 2.88 185 -193 -190 -205 0.92", "O 80 (InGa2) 2.96 5.91 6.05 5.56 6.31 0.15", "O 96 (InGa2Zn) 2.97 -2.41 -2.56 -2.38 -2.68 0.96", "O 72 (InGaZn) 3.05 6.19 5.89 5.47 6.07 0.60", "Ga 18 (4 O) 3.06 -21.5 -16.1 -16.0 -16.7 0.92", "O 78 (InGa2, was In2Ga2) 3.12 2.52 -2.80 2.62 -2.96 0.97", "O 92 (InGa2) 3.13 6.94 6.37 6.03 6.56 0.11", "Ga 37 (4 O) 3.22 12.1 -13.9 -13.9 -14.5 0.85", "O 142 (Ga2Zn) 3.30 4.85 4.35 3.96 4.56 0.16", "O 102 (InGaZn2) 3.43 2.86 4.08 3.71 4.28 0.44", "O 85 (Ga2Zn) 3.48 5.08 4.43 4.15 4.55 0.32", "O 143 (InGa2) 3.57 4.73 4.51 4.09 4.74 0.02", "O 94 (InGa2) 3.59 -3.80 -3.82 -3.54 -3.99 0.91", "O 74 (In2GaZn) 3.61 4.37 5.57 5.18 5.84 0.28", "Ga 20 (4 O) 3.61 10.5 9.7 9.7 10.0 0.73", "O 161 (InGa2) 3.62 5.34 5.11 4.73 5.30 0.57"]}, "run_times": ["r²SCAN ground state, with core levels and field gradients, in VASP, 2 runs (170 to 171 atoms): 1,027 to 1,251 s each on 16 vCPUs (AMD EPYC, Intel Xeon).", "LAK ground state, with core levels and field gradients, in VASP (170 atoms): 748 s on 16 vCPUs (AMD EPYC).", "HSE06 ground state, with core levels and field gradients, in VASP (170 atoms): 3,055 s on 16 vCPUs (Intel Xeon)."]}